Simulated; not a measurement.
{"formula": "YCo3B2", "space_group": "P6/mmm", "property": "magnetic moments under pressure", "method": {"name": "r²SCAN, from cells of slightly less and more volume with the shape and atoms relaxed, at 0 K", "program": "dft", "known_error": "In our tests of r²SCAN on three strongly magnetic metals, the net moment's fall with pressure was within 12% of the measured one in two of them, but three times too small in YFe₂, and in 29 crystals whose d ln m/d ln V was 1 or more, another meta-GGA found no magnetic order in half, and typically differed by a factor of two in the rest."}, "notes": ["The remaining notes are on the crystal's structure and ground state.", "r²SCAN puts the magnetic metals Cr, Fe and Co too low in energy beside many of their compounds, so one that has been made can seem unstable, most of all where that element is among its competing phases.", "r²SCAN can give a metal moments that are too large, or that the real one lacks, and can choose the wrong order."], "structure": {"cell": {"a": 5.032, "c": 2.942}, "sites": [["Y", "1a", 0, 0, 0], ["Co", "3g", 0.5, 0, 0.5], ["B", "2c", "1/3", "2/3", 0]], "relaxed_in": "r²SCAN", "starting_structure": "a measured one from the Crystallography Open Database"}, "values": {"log_moment_slope_with_log_volume": 3.08, "hydrostatic_bulk_modulus_GPa": 206}, "ground_state": {"method": "r²SCAN", "program": "dft", "energy_above_hull_meV_per_atom": 34, "magnetic_order": "antiferromagnetic"}, "notes_on_the_results": {"notes": ["With 2% less and more volume (steps of 0.02 in ln V), and the shape and atoms relaxed, in the same magnetic order, the pressure changes by +4.30 and −3.93 GPa, which is a bulk modulus of 206 GPa. Each 1% of volume changes a by 0.32% and c by 0.37%.", "The integral of the spin density's size, which is 0.35 μB per atom, changes by −5.95% when squeezed and by +6.37% when stretched, so d ln m/d ln V is 3.08."]}, "run_times": {"this_property": ["r²SCAN relaxation in a fixed cell, 6 runs (12 atoms, 672 k-points, spin-polarised): from 23 s (1 step) to 31 s (3 steps) on 16 vCPUs (AMD EPYC), summing to 2.7 min."]}}